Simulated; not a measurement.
{"formula": "Ba3MgNb2O9", "space_group": "P-3m1", "property": "point defect", "of": {"defect": "W on Nb's site"}, "method": {"name": "r²SCAN supercell at one k-point, searched from several starting structures in PBEsol, relaxed in VASP, given its energies by single points in our DFT code, corrected for its size, and set against HSE06's band edges", "program": "VASP 6.6.1 for the supercells' structures, with our DFT code for their energies, our DFT code for the band edges and the permittivity, and pydefect 0.10.1 for the correction", "known_error": "Twenty donors' levels were 0.15 eV from measured ones on average, but the seven deeper than 0.1 eV were 0.4 off and the worst 1.4; formation energies were 0.5 eV off for Schottky and Frenkel pairs, nearly all in halides, and a like calculation of neutral oxygen vacancies was 0.8 eV off. All those tests but the oxygen vacancies' had VASP's energies for the supercells, and not our DFT code's. The cells weren't relaxed again in our DFT code, which would usually change the energies only slightly. A capture's relaxation and emission peak are more sensitive to that."}, "notes": ["Charges from +1 to −1 were calculated, in a supercell of 90 atoms whose images lie 10.0 Å apart. There, at one mean-value k-point, away from Γ, VASP relaxed nine defect structures with PBEsol, and then, with r²SCAN, the best at each charge that the defect held. A relaxation stops, often at its first step in the second functional, once it is predicted to gain under 4 meV more in the first or 8 meV in the second, and that gain is counted. One that runs out of steps may have up to 50 meV left. The size correction (after Kumagai and Oba) uses a static permittivity of 27 to 45 by axis.", "Where W has a partly filled d or f shell, its levels are less sure, since r²SCAN misplaces such a shell.", "Only the nearest neighbours are listed, so longer bonds may be left out. In such a compound of Nb, HSE06's gap may be too wide as well as too narrow, and the levels' depths err with it. The edges' error also passes into the formation energies of charged states, and of those with a shallow or localised carrier.", "The remaining notes are on the crystal's structure and ground state.", "In a wide-gap oxide of Ti, V, Nb, Ta, Mo or W, the gap in r²SCAN is typically 0 to 15% below the measured edge of absorption, by our tests."], "values": {"host_band_gap_eV": 4.27, "stable_charges": [1, 0], "further_charges_may_be_stable": true, "transition_levels": [{"charges": "+1/0", "above_valence_band_eV": 3.59, "below_conduction_band_eV": 0.68, "kind": "electron localised at the defect"}], "formation_energy_with_fermi_level_at_valence_band_top_eV": {"+1": -3.35, "0": 0.24, "-1": 4.64}, "formation_energy_with_fermi_level_in_mid_gap_eV": -1.21, "growth_for_these_energies": {"favours_the_defect": "most", "chemical_potentials_from_elements_at_0_K_eV": {"W": 0.0, "Nb": -2.26}, "in_equilibrium_with": ["elemental W", "solid Ba₃W₂O₉ from the Materials Project", "solid Ba₂MgWO₆ from the Materials Project"]}, "unpaired_electrons": {"+1": 0, "0": 1}, "capture_of_a_carrier": {"charge_before": 0, "captures": "hole", "zero_phonon_line_eV": 3.59, "relaxation_energy_eV": 0.87, "mean_phonon_energy_meV": 79, "huang_rhys_factor": 10.9, "classical_barrier_to_nonradiative_capture_eV": 2.15, "emission_peak_if_radiative_eV": 2.73, "emission_width_at_300_K_eV": 0.65}}, "structure": {"cell": {"a": 5.785, "c": 7.1}, "sites": [["Ba", "1a", 0, 0, 0], ["Ba", "2d", "1/3", "2/3", 0.3331], ["Mg", "1b", 0, 0, 0.5], ["Nb", "2d", "1/3", "2/3", 0.8212], ["O", "3e", 0.5, 0, 0], ["O", "6i", 0.1718, 0.8282, 0.6745]], "relaxed_in": "r²SCAN", "starting_structure": "a measured one from the Crystallography Open Database"}, "ground_state": {"method": "r²SCAN", "program": "our DFT code", "energy_above_hull_meV_per_atom": 0, "magnetic_order": "none"}, "notes_on_the_results": {"notes": ["Aligned by the mean electrostatic potential, HSE06's valence-band top lies 0.74 eV below r²SCAN's, and its conduction-band bottom 0.30 eV above r²SCAN's, whose gap is 3.24 eV with the supercell's settings. Unless it is said below, a deep level stays put while those edges move, so its depth changes by that edge's shift.", "The formation energies and levels are from single points in our DFT code with r²SCAN, at the same k-point, on the structures that VASP relaxed: the perfect cell's and the defect's at charges of +1, 0 and −1, and also as the trapped electron distorts it. The elements' energies are our DFT code's too, as the chemical potentials are. The structures, the spins, the orbitals that decide which states count and the relaxation that follows a capture are VASP's. So are r²SCAN's own gap and band edges above, and the energy by which the perfect crystal traps a carrier, which therefore compares only roughly with the energies here.", "At the level (+1/0) the electron is localised on a single W (one with 6 O neighbours). Its energy is taken from the orbital that it fills, in the distorted cell with that orbital empty, since r²SCAN would spread it out, and moves with the conduction-band bottom from r²SCAN to HSE06. It isn't known whether the defect can turn negative, since no starting structure put a second electron into the first one's distortion.", "At a charge of +1, it has 6 O at 1.89 to 2.00 Å, where Nb had 6 O at 1.92 to 2.10 Å. At a charge of 0 the defect has the localised electron. 65% of its orbital is on one W, with 14% in all on two O nearby. The W's 6 bonds to O, of 1.89 to 2.00 Å, change by between −0.01 and +0.08 Å.", "At a charge of 0 the defect can capture a hole from the valence-band top, which frees 3.59 eV. The atoms then move, by 1.7 amu^½ Å in mass-weighted distance, and give 0.87 eV to phonons, so the emission peaks at 2.73 eV. Of that relaxation, 0.34 eV is the correction for the cell's size, mostly for the ions' polarisation beyond it. The motion and its forces are only those within the cell. By the forces that set off that motion, the phonons' mean energy is 79 meV, and so the Huang–Rhys factor is 11. That makes the band 0.62 eV wide at half its height in the cold, and 0.65 eV at 300 K. The two states' parabolas cross 2.1 eV up, which is the classical barrier to capture without light. Any error in HSE06's gap passes into these energies. Stiff modes rule the phonons' mean energy, so the Huang–Rhys factor is a lower bound. The hole is taken from its band's edge, though by this method it first traps itself in this crystal, by 0.48 eV, which would lower the zero-phonon line by as much. In our tests in GaN, this method's emission peaks were 0.15 to 0.9 eV too low.", "O₂ is taken as no richer than at 1000 K and 1 bar, and all else is at 0 K. With the Fermi level less than 3.35 eV above the valence-band top its energy is below zero, so it would form until it had pushed the Fermi level back."]}, "run_times": {"this_property": ["Our DFT code, r²SCAN single point, 6 runs: from 8 s (15 atoms, 4×4×4 k-mesh) to 91 s (90 atoms, 1 k-point, charged cell) on 4 vCPUs, summing to 5.2 min.", "Our DFT code, HSE06 single point with band energies (15 atoms, 36 k-points, bands at 2 k-points): 39 s on 16 vCPUs (AMD EPYC).", "Our DFT code, r²SCAN single point with band energies, 2 runs (15 atoms, 100 k-points): 9 s (bands at 4 k-points) and 14 s (bands at 16 k-points) on 4 vCPUs.", "Our DFT code, r²SCAN DFPT Γ-point phonons, permittivity and Born charges with their ground state (15 atoms, 4×4×4 k-mesh, further k-points of its own for the field's response): 44 s on 16 vCPUs (Intel Xeon).", "pydefect, finite-size charge corrections, 14 runs: 2 to 4 s each on 4 vCPUs, summing to 41 s.", "Its runs, timed or not, include those on the perfect crystal, and any on an element, but not those behind its hull of competing phases."]}}